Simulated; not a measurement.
{"material": "amorphous Si₆₀Al₄₀ oxynitride with 45% N", "family": "silicate glasses and oxynitrides", "design": {"base": "Si", "second": "Al", "second_percent": 40, "third": null, "third_percent": 0, "fourth": null, "fourth_percent": 0, "nitrogen": 45}, "nominal_atomic_percent": {"Al": 16.2, "N": 26.78, "O": 32.73, "Si": 24.3}, "method": "One cell of this glass, which learned potentials quenched from the melt and DFT then relaxed. One cell's values scatter about the glass's. Springs kept the hot anions from pairing. So fast a quench leaves more disorder than a real glass has, and the composition may really crystallise or unmix. VASP then calculated the cells in r²SCAN+rVV10 at one k-point, without spin. A cell counts as relaxed if no force is over 0.15 eV/Å. A learned potential proposes how the ions follow a strain or a field, and directions in which it slides are pinned. That can leave one cell's modulus a fifth too high. The moduli are Voigt's averages, an upper bound. Neighbours are counted within 1.32 times the cation's usual distance to its three nearest anions, and their means are over the cations. The mean bond length averages each kind of bond's median. The formation energy is from the elements' crystals and molecules, whose runs had their own cutoff and k-meshes, with no correction. The electrons' responses are plain r²SCAN's. The spectrum is of independent electrons on a finer mesh, with the empty bands raised by HSE06's shift. Tauc's line is fitted where α is 30,000 to 200,000 per cm, and no gap is given where it ends well below the cells' lowest transitions. The index is at 633 nm, from ε∞ in a finite field, with that spectrum's dispersion.", "check_against_measurements": {"summary": "Against measurements on dense films and bulk glasses of oxides and oxynitrides, this method's mean error, and its root-mean-square error in a change, were: density 1% low and 5% (45 cases); Young's modulus 18% low and 21% (29 cases); index 1% high and 3% (34 cases); dielectric constant κ 3% low and 37% (76 cases); Tauc gap 13% low and 23% (31 cases, and 1 with no value). Over amorphous materials of all sorts, they were 1% high and 2% for 50 bond lengths, and 1% high and 13% for 53 coordination numbers. No formation energy or thermal conductivity was compared.", "properties": {"density": {"bar": "met", "least_change_taken_as_resolved": "12%"}, "Young's modulus": {"bar": "missed, with an error in a change of 21% (23% among films), against a bar of 11% and 64% for predicting no change", "least_change_taken_as_resolved": "26%"}, "refractive index": {"bar": "missed, with an error in a change of 4.1% among films, against a bar of 3.5% and 19% for predicting no change", "least_change_taken_as_resolved": "7%"}, "dielectric constant κ": {"bar": "missed, with an error in a change of 37% (45% among films), against a bar of 15% and 90% for predicting no change", "least_change_taken_as_resolved": "45%"}, "Tauc gap": {"bar": "missed, with an error in a change of 23%, against a bar of 9% and 39% for predicting no change", "least_change_taken_as_resolved": "26%"}, "mean bond length": {"bar": "missed, with an error in a change of 2.7% among films, against a bar of 2% and 22% for predicting no change", "least_change_taken_as_resolved": "4%"}, "mean coordination number": {"bar": "missed, with an error in a change of 13% (15% among films), against a bar of 10% and 69% for predicting no change", "least_change_taken_as_resolved": "17%"}}}, "atoms_in_the_cell": {"Al": 16, "N": 26, "O": 33, "Si": 24}, "density_g_per_cm3": 2.893, "youngs_modulus_gpa": 171.15, "mean_coordination": 4.125, "mean_bond_length_angstrom": 1.748, "formation_energy_ev_per_atom": -2.137, "bulk_modulus_gpa": 112.773, "shear_modulus_gpa": 68.621, "failures": [], "structure_from_the_learned_potential": {"cubic_cell_side_angstrom": 10.477, "positions_angstrom": {"Al": [[3.724, 1.69, 6.527], [1.413, 2.184, 5.013], [5.525, 6.465, 7.523], [0.39, 3.527, 7.542], [10.117, 9.036, 0.575], [2.636, 10.236, 3.977], [2.816, 8.241, 7.761], [3.721, 4.112, 1.694], [8.66, 9.32, 5.61], [9.823, 3.96, 4.798], [5.887, 0.528, 4.501], [6.092, 2.499, 0.41], [8.063, 3.739, 9.504], [9.084, 10.454, 8.295], [9.551, 7.711, 3.38], [7.968, 7.488, 8.563]], "N": [[8.092, 2.505, 0.564], [6.434, 9.588, 5.703], [7.365, 6.034, 7.531], [3.231, 3.162, 5.337], [5.188, 7.352, 4.205], [3.536, 8.563, 9.455], [6.15, 8.066, 8.582], [1.073, 0.803, 3.856], [5.957, 2.403, 4.067], [5.256, 4.048, 0.747], [2.611, 0.91, 0.11], [8.577, 3.459, 3.524], [2.542, 8.577, 4.753], [8.244, 9.016, 7.487], [0.932, 2.139, 8.653], [6.371, 2.97, 8.996], [2.889, 5.883, 5.036], [4.222, 7.602, 6.785], [4.559, 4.857, 7.281], [7.783, 5.278, 0.011], [6.201, 9.815, 3.164], [9.967, 9.193, 2.401], [5.259, 1.035, 1.076], [4.049, 0.813, 4.785], [9.648, 0.032, 10.01], [3.635, 2.424, 8.403]], "O": [[8.185, 1.445, 7.897], [2.056, 1.11, 6.409], [9.077, 7.602, 10.108], [0.013, 2.786, 5.965], [8.884, 0.213, 4.512], [9.513, 5.349, 5.816], [7.954, 7.96, 4.319], [3.289, 10.164, 2.346], [5.522, 2.249, 6.821], [1.345, 7.636, 6.964], [10.292, 0.065, 7.071], [1.297, 8.816, 0.221], [1.994, 10.022, 8.368], [0.974, 4.059, 4.082], [9.366, 1.206, 2.126], [6.294, 6.277, 2.003], [7.477, 10.258, 0.817], [9.204, 4.119, 8.127], [6.573, 5.088, 4.342], [0.002, 3.428, 1.584], [5.952, 0.168, 8.184], [1.77, 4.542, 7.196], [7.682, 3.607, 6.005], [3.481, 2.454, 2.509], [9.267, 6.494, 2.098], [2.277, 3.649, 0.187], [4.322, 4.914, 3.114], [5.487, 8.725, 0.796], [2.048, 5.156, 2.096], [0.112, 5.467, 0.076], [5.17, 6.394, 10.106], [10.166, 8.501, 5.103], [0.702, 6.714, 4.021]], "Si": [[6.15, 5.474, 0.594], [6.04, 10.052, 1.532], [1.134, 7.852, 5.375], [4.937, 3.424, 8.066], [8.67, 0.807, 0.604], [6.619, 1.623, 7.913], [9.038, 2.855, 2.051], [6.419, 8.556, 4.258], [3.622, 0.981, 1.499], [1.748, 5.46, 3.818], [5.044, 8.039, 9.899], [4.241, 2.416, 4.121], [6.509, 9.295, 7.408], [2.397, 9.713, 9.996], [10.062, 0.119, 3.371], [1.102, 0.742, 7.661], [7.114, 3.568, 4.433], [8.336, 4.9, 6.824], [9.127, 6.196, 0.543], [3.106, 4.668, 6.281], [3.759, 7.432, 5.176], [5.56, 5.903, 3.396], [2.381, 2.285, 9.537], [1.021, 4.468, 0.946]]}}, "structure_relaxed_by_dft": {"cubic_cell_side_angstrom": 10.467, "positions_angstrom": {"Al": [[3.728, 1.687, 6.516], [1.419, 2.197, 5.0], [5.511, 6.47, 7.524], [0.385, 3.521, 7.539], [10.101, 9.011, 0.575], [2.634, 10.23, 3.968], [2.812, 8.258, 7.763], [3.708, 4.106, 1.684], [8.653, 9.312, 5.609], [9.82, 3.967, 4.793], [5.875, 0.53, 4.491], [6.092, 2.49, 0.406], [8.058, 3.745, 9.487], [9.077, 10.433, 8.285], [9.547, 7.693, 3.387], [7.956, 7.477, 8.558]], "N": [[8.093, 2.503, 0.552], [6.428, 9.584, 5.694], [7.349, 6.023, 7.537], [3.227, 3.168, 5.336], [5.174, 7.35, 4.197], [3.539, 8.565, 9.452], [6.147, 8.063, 8.588], [1.082, 0.814, 3.841], [5.956, 2.399, 4.062], [5.248, 4.03, 0.748], [2.603, 0.909, 0.11], [8.571, 3.468, 3.517], [2.534, 8.576, 4.751], [8.23, 9.0, 7.475], [0.924, 2.129, 8.642], [6.37, 2.976, 8.983], [2.882, 5.891, 5.049], [4.228, 7.624, 6.788], [4.551, 4.863, 7.281], [7.767, 5.271, 0.02], [6.206, 9.808, 3.159], [9.96, 9.18, 2.404], [5.252, 1.027, 1.064], [4.043, 0.82, 4.769], [9.656, 0.029, 9.998], [3.629, 2.419, 8.391]], "O": [[8.182, 1.437, 7.887], [2.058, 1.112, 6.398], [9.061, 7.599, 10.104], [0.018, 2.788, 5.957], [8.891, 0.213, 4.513], [9.503, 5.359, 5.804], [7.946, 7.937, 4.315], [3.291, 10.144, 2.34], [5.514, 2.249, 6.812], [1.354, 7.623, 6.968], [10.283, 0.054, 7.054], [1.289, 8.792, 0.217], [1.989, 10.002, 8.358], [0.987, 4.053, 4.08], [9.363, 1.207, 2.127], [6.278, 6.259, 2.009], [7.476, 10.252, 0.81], [9.197, 4.116, 8.116], [6.551, 5.079, 4.352], [0.012, 3.425, 1.585], [5.943, 0.177, 8.173], [1.761, 4.538, 7.196], [7.686, 3.601, 6.0], [3.481, 2.449, 2.503], [9.271, 6.48, 2.1], [2.275, 3.645, 0.183], [4.295, 4.895, 3.123], [5.491, 8.7, 0.811], [2.038, 5.163, 2.087], [0.101, 5.458, 0.055], [5.152, 6.381, 10.104], [10.15, 8.476, 5.106], [0.707, 6.705, 4.015]], "Si": [[6.132, 5.46, 0.597], [6.038, 10.04, 1.526], [1.134, 7.836, 5.376], [4.925, 3.428, 8.066], [8.675, 0.805, 0.596], [6.616, 1.632, 7.902], [9.033, 2.856, 2.045], [6.417, 8.546, 4.248], [3.616, 0.976, 1.495], [1.763, 5.457, 3.81], [5.039, 8.026, 9.899], [4.237, 2.433, 4.115], [6.494, 9.288, 7.404], [2.392, 9.698, 9.994], [10.064, 0.12, 3.364], [1.101, 0.736, 7.646], [7.11, 3.563, 4.43], [8.326, 4.906, 6.816], [9.11, 6.185, 0.545], [3.101, 4.671, 6.286], [3.755, 7.441, 5.181], [5.538, 5.893, 3.403], [2.373, 2.278, 9.522], [1.019, 4.47, 0.933]]}}, "run_times": ["melt and quench on the learned potential PET-MAD-S 1.6 (with VASP's single points, to correct its pressure), 6 runs (96 to 104 atoms): 3,154 to 9,317 s each on 4 vCPUs (AMD EPYC, Intel Xeon).", "r²SCAN+rVV10 relaxation in VASP, 6 runs (96 to 104 atoms): 161 to 376 s each on 16 vCPUs (AMD EPYC, Intel Xeon).", "r²SCAN response to a field in VASP, 4 runs (96 to 104 atoms): 766 to 972 s each on 16 vCPUs (AMD EPYC).", "r²SCAN+rVV10 force constants in VASP, 4 runs (96 to 104 atoms): 290 to 667 s each on 16 vCPUs (AMD EPYC).", "r²SCAN+rVV10 elastic constants in VASP, 6 runs (96 to 104 atoms): 404 to 1,845 s each on 16 vCPUs (AMD EPYC).", "HSE06 levels in VASP, 4 runs (96 to 104 atoms): 107 to 151 s each on 16 vCPUs (AMD EPYC, Intel Xeon).", "r²SCAN optical spectrum in VASP, 4 runs (96 to 104 atoms): 411 to 618 s each on 16 vCPUs (AMD EPYC, Intel Xeon)."]}